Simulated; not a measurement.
{"defect": "interstitial O", "stack": "monoclinic HfO₂(010) between TiN(001) electrodes", "series": ["Interstitial O, in a stack of monoclinic HfO₂(010) between TiN(001) electrodes, by its depth"], "model": "The clean cell has 288 atoms and an area of 107 Å², with sides of 10.6 and 10.7 Å. It repeats the electrode and the oxide with no vacuum, so it's a shorted capacitor with two interfaces, whose outer planes of metal are 21.5 Å apart. The electrode is 5 atomic planes of rock-salt TiN(001). It's strained by +2.5% and −3.0% in the plane, to fit the oxide, which has r²SCAN's lattice. The oxide has its exact formula, with no further oxygen for the electrode. From interface 1 to 2, its planes of 8 cations have 12, 12, 16, 16, 16, 16, 13 and 11 O atoms before, between and after them. The electrode has drawn O outwards, so that the oxide's outer layers are rebuilt and have O vacancies of their own. The learned potential PET-MAD annealed its faces from 2200 K, with springs that kept the electrode whole and the layers from mixing. r²SCAN took the lowest of 3 such stacks, tried 14 local disturbances on it (none of the last round lowered it by over 0.06 eV), and relaxed its atoms and period. It is one model, and a real interface has many structures. ", "method": "Plane-wave PAW DFT, with waves that fade out about a cutoff of 510 eV and end at 561, a shifted 2×2×1 k-mesh and 0.2 eV of Gaussian smearing, extrapolated to none. The meta-GGA r²SCAN and the screened hybrid HSE06 each relaxed all the atoms, and the meta-GGA LAK is a single point on r²SCAN's structures. Each functional's last run had a search for lower electronic states, and a free spin unless a note says otherwise. A hybrid gives the oxide the widest gap of these, and is the least suited to the metal. The learned potential PET-MAD relaxed 52 starts at this site. r²SCAN relaxed 3 of the resulting forms, and then the lowest with its ions moved as for a higher and a lower charge. HSE06 began from r²SCAN's lowest, from any near rival of another charge, and with those moves if a level lay near the Fermi level. Before r²SCAN's lowest form was chosen, another learned potential relaxed 64 distortions of the best so far, which gave no new form to try. The lattice is the clean stack's. Every formation energy includes r²SCAN's step to a 4×4×1 mesh, which is +0.01 eV. The oxide's band edges are its bulk's in the same functional, lined up by the potential at its inner atoms. The cell is neutral, so any charge on the defect comes from the electrodes, whose Fermi level sets it. Every value is for this cell's 9.4 × 10¹³ defects per cm², with no correction to a lone defect. Inside the oxide that density favours smaller charges, lowers a positive defect's levels and raises a negative one's. No value has vibrations or temperature.", "known_errors": "Against 10 measured barriers for electrons, in stacks with stoichiometric interfaces, HSE06 was 1.34 eV off on average (42% of their size), mostly too low. That failed our check, as it did no better between like cases than predicting no change. Against 8 measured barriers for electrons, in stacks with oxidised interfaces, HSE06 was 0.80 eV off on average (25% of their size), mostly too low. That failed our check, as it did no better between like cases than predicting no change. A defect's shift of the barrier had the measured sign in 9 of 9 cases in HSE06, as a median over sites, though 7 of those medians were under 0.1 eV. No formation energy or size of a shift was checked. Where this model's barriers differ from a real gate's, a defect inside the oxide can take another charge there, and its energy differs by about its charge times that. In r²SCAN, doubling the cell's area (at one k-point) lowered the formation energies of charged defects inside the oxide by 0.07 to 0.21 eV in HfO₂ (four cases, averaging 3.5% of their mean size) and by 0.4 to 0.5 eV in SiO₂ (three, 23%). It moved two in amorphous Al₂O₃ by −0.1 and +0.7 eV, the second of which had rebuilt the small cell's glass, and two at an interface by up to 0.06 eV. A harder search, from other random starts, agreed within 0.02 eV in 22 of 23 sampled cases, and lowered one O vacancy in a glass by 1.4 eV (23%). Both used only PET-MAD. Further starts from another learned potential lowered 5 of 50 cases by over 0.1 eV, by a median of 0.4 eV (19%) and up to 4.8, and the method says whether this case had those. No search annealed, so a lower form can still be missed, above all in a glass.", "notes": ["In r²SCAN O137 has left its site, 4.2 Å from the electrode's outer plane at interface 1, in the monoclinic HfO₂, for a place 2.0 Å away and 4.3 Å from the electrode's outer plane at interface 1, in the monoclinic HfO₂. So the values are of the defect together with that rearrangement.", "In HSE06 and r²SCAN the bonding also changed over 5 Å from the defect (O138–Hf154), which is particular to this model, and the bands' shifts include that dipole. Atoms there moved by up to 1.8 Å, so in another cell the energy could differ by half an eV or more.", "By a continuum model that is good to about a factor of two, with a charge of −2 its periodic copies raise the formation energy by roughly 0.2 eV, against a lone defect's between the same electrodes.", "The clean oxide has filled states of its own in its gap, 0.6 eV under the Fermi level in r²SCAN.", "Only places within 3 to 4 Å of one void were tried."], "conventions": "A formation energy exchanges atoms with O₂ molecules. Edges and peaks count from the Fermi level, and the near atoms' places from the defect, with z rising through the oxide from interface 1 to 2. The barrier runs from the Fermi level to the oxide's conduction edge, and HSE06's is for its own relaxed stack. The bands' shift fades towards a far electrode because the two are shorted. A peak is one in the density of Kohn–Sham states on the oxide's atoms near the defect, between −5 and +2.8 eV, and isn't a charge transition level. An orbital of both spins that lay wholly on those atoms would count as two states. The defect's charge state counts from the clean site, and is inferred from the count of electrons, the spin and the electrode's gain of Bader electrons, where those agree. Other charge states are given if they were found within 0.7 eV in r²SCAN, or 0.35 in HSE06. The electrode's gain is a tenth to four fifths of the charge, since the oxide's polarisation offsets part of it, and its outer layer can take part.", "formation_energy_eV": {"HSE06": -5.51, "LAK": -5.95, "r²SCAN": -5.77}, "inferred_charge_state": {"HSE06": "−2", "LAK": "−2", "r²SCAN": "−2"}, "agreement_of_the_functionals": {"formation_energy": "the same sign in all, with a spread of 0.44 eV, or 8% of its mean size"}, "relaxed_structure": {"HSE06": {"bonds_angstrom": {"O289": {"Hf153": 1.98, "Hf178": 2.06, "Hf157": 2.21}}, "new_bonds_between_host_atoms_angstrom": {"Hf131–O149": 2.2, "Hf133–O137": 2.05, "Hf134–O161": 2.09, "Hf135–O148": 2.6, "O137–Hf157": 2.05, "O138–Hf154": 2.01, "Hf153–O174": 2.35, "Hf158–O161": 2.16}, "broken_bonds_angstrom": {"O137–Hf154": 3.32, "O149–Hf157": 3.53, "Hf153–O169": 3.19, "Hf157–O161": 4.25, "O161–Hf178": 3.78}, "largest_move_of_a_host_atom_angstrom": {"within 5 Å": 2.88, "beyond": 1.81}, "near_atoms_angstrom": {"O289": [0.0, 0.0, 0.0], "Hf153": [1.16, 1.25, -1.01], "Hf178": [1.05, -1.01, 1.46], "Hf157": [-1.69, -1.17, -0.79], "O172": [-0.35, -2.43, 0.49], "O173": [-2.5, 0.07, 0.74], "O174": [2.63, 0.3, 0.55], "O142": [-0.11, -1.84, -2.12], "O149": [-0.23, 1.62, -2.38], "O186": [1.18, 0.72, 2.61], "O161": [2.24, -0.16, -2.03], "O169": [-1.19, 2.76, 0.53], "O166": [1.56, 2.67, 0.46], "O168": [2.33, -2.22, 0.32], "O137": [-2.52, 0.05, -2.22], "Hf181": [-2.38, 1.77, 1.91], "O190": [-0.15, -1.88, 2.99]}}, "r²SCAN": {"bonds_angstrom": {"O289": {"Hf153": 1.98, "Hf178": 2.06, "Hf157": 2.21}}, "new_bonds_between_host_atoms_angstrom": {"Hf131–O149": 2.2, "Hf133–O137": 2.04, "Hf134–O161": 2.09, "Hf135–O148": 2.59, "O137–Hf157": 2.06, "O138–Hf154": 2.01, "Hf153–O174": 2.35, "Hf158–O161": 2.17}, "broken_bonds_angstrom": {"O137–Hf154": 3.27, "O149–Hf157": 3.53, "Hf153–O169": 3.16, "Hf157–O161": 4.23, "O161–Hf178": 3.76}, "largest_move_of_a_host_atom_angstrom": {"within 5 Å": 2.85, "beyond": 1.8}}}, "other_minima_without_the_electronic_search": {"HSE06": [{"eV_higher": 0.64, "bonded_to": "three Hf"}], "r²SCAN": [{"eV_higher": 0.62, "bonded_to": "three Hf"}]}, "electrons": {"HSE06": {"oxide_edges_nearest_the_defect_in_the_clean_stack_eV": {"valence": -4.62}, "those_edges_as_the_layer_of_defects_shifts_them_eV": {"valence": -4.35, "conduction": 1.33}, "peaks_that_it_adds_in_that_gap": "none found", "bader_electrons_gained_by_the_electrode": -0.99, "bader_charges": {"O289": -1.35, "Hf153": 2.73, "Hf178": 2.77, "Hf157": 2.79}, "their_changes_from_the_clean_stack": {"Hf153": 0.02, "Hf178": -0.01, "Hf157": 0.0}, "spin_on_the_near_atoms_muB": 0.0, "shift_of_the_oxide's_bands_eV_by_distance_from_that_interface": {"5 Å": 0.2, "9 Å": 0.24, "12 Å": 0.16, "15 Å": 0.12, "17 Å": 0.07}}, "LAK": {"oxide_edges_nearest_the_defect_in_the_clean_stack_eV": {"valence": -3.96}, "those_edges_as_the_layer_of_defects_shifts_them_eV": {"valence": -3.68, "conduction": 1.12}, "peaks_that_it_adds_in_that_gap": "none found", "bader_electrons_gained_by_the_electrode": -1.01, "bader_charges": {"O289": -1.36, "Hf153": 2.73, "Hf178": 2.77, "Hf157": 2.79}, "their_changes_from_the_clean_stack": {"Hf153": 0.02, "Hf178": -0.01, "Hf157": 0.0}, "spin_on_the_near_atoms_muB": 0.0, "shift_of_the_oxide's_bands_eV_by_distance_from_that_interface": {"5 Å": 0.23, "9 Å": 0.26, "12 Å": 0.19, "15 Å": 0.14, "17 Å": 0.08}}, "r²SCAN": {"oxide_edges_nearest_the_defect_in_the_clean_stack_eV": {"valence": -3.81}, "those_edges_as_the_layer_of_defects_shifts_them_eV": {"valence": -3.53, "conduction": 1.05}, "peaks_that_it_adds_in_that_gap": "none found", "bader_electrons_gained_by_the_electrode": -0.95, "bader_charges": {"O289": -1.33, "Hf153": 2.68, "Hf178": 2.72, "Hf157": 2.74}, "their_changes_from_the_clean_stack": {"Hf153": 0.02, "Hf178": -0.01, "Hf157": 0.0}, "spin_on_the_near_atoms_muB": 0.0, "shift_of_the_oxide's_bands_eV_by_distance_from_that_interface": {"5 Å": 0.2, "9 Å": 0.24, "12 Å": 0.18, "15 Å": 0.13, "17 Å": 0.08}}}, "run_times": ["search of the defect's forms with the learned potential PET-MAD (289 atoms): 1,129 s on 16 vCPUs (AMD EPYC).", "relaxation with r²SCAN, 2 runs (288 atoms): 193 to 773 s each on 16 vCPUs (AMD EPYC).", "single point with r²SCAN, 5 runs (288 to 289 atoms): 371 to 1,674 s each on 32 vCPUs (AMD EPYC).", "relaxation with r²SCAN, 5 runs (289 atoms): 557 to 1,081 s each on 32 vCPUs (AMD EPYC).", "relaxations with a learned potential, and not DFT (289 atoms): 14 s on one shared H100.", "single point with HSE06, 3 runs (288 to 289 atoms): 215 to 244 s each on one H200.", "relaxation with HSE06, 3 runs (288 to 289 atoms): 38 to 73 s each on one H200.", "relaxation with HSE06 (288 atoms): 40 s on one H100.", "single point with LAK, 3 runs (288 to 289 atoms): 1,003 to 2,073 s each on 32 vCPUs (AMD EPYC, Intel Xeon)."]}